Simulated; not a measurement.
{"formula": "Rb6PuI8", "space_group": "R-3", "property": "relaxed structure and formation energy", "method": {"name": "r²SCAN+U (U = 1 eV on Pu)", "program": "dft", "known_error": "On 18 oxides and halides of Np and Pu in our tests, each left out of the fit of its elements' energies, it missed measured formation enthalpies by 0.04 eV per atom on average, but, partly against estimated enthalpies, it put some halides 0.05 to 0.27 too low."}, "notes": ["A learned potential took the relaxation's first steps, and DFT finished it. No distortion of lower symmetry was looked for, except any that an order of spins or orbitals brings, so the crystal may be unstable against one.", "The values with spin–orbit coupling rest on a further run, with no atom moved and the spins started along c. All the others leave it out.", "The hull is built from a list of measured and predicted phases of these elements, in the same method. Most of those were relaxed by a learned potential and then loosely by DFT, which in a few left the potential's cell as it was.", "The energies of the metals with a U, and of O₂, F₂ and Cl₂, each have a shift that is fitted to measured formation enthalpies.", "The density takes Pu's mass number as 244.", "A label such as I1 counts that element's sites, in the structure's order.", "The formation energy is relative to bcc Rb, Pu's fitted energy and solid I₂.", "Our list of phases has no other structure of this formula, so none was compared.", "In our tests, r²SCAN+U put plutonium's dihalides, Pu₂Cl₅ and Pu₂Br₅ 40 to 110 meV per atom below mixtures of the metal and the trihalide. That is doubtful, since a study of the phase diagram of Pu and PuCl₃ found no lower chloride (Los Alamos report LADC-5728).", "The moments on plutonium are the spins alone, without the orbital moment, which opposes the spin and is usually as large or larger. The real moments on plutonium, and their order, may be quite different, or they may vanish. With five 5f electrons plutonium's real moment is about 1 μB at most, and with six it is zero, so a larger spin here doesn't mean a larger real moment.", "Plutonium has no stable isotope, so this crystal is radioactive.", "Its two gaps alone don't show whether spin–orbit coupling has inverted the bands.", "The formation energy isn't corrected for spin–orbit coupling.", "In our tests on NpO₂ and PuO₂, the gap in r²SCAN+U was 0.9 to 1.4 eV too narrow (against the measured gaps in McCleskey et al., J. Appl. Phys. 113, 013515, 2013).", "With spin–orbit coupling a gap in r²SCAN+U is usually too narrow, unless the bands are inverted, so it needn't be nearer the real one than the gap without.", "r²SCAN+U can choose the wrong magnetic order, or give one to a crystal that really has none."], "caution": "Some of these results are doubtful; see the notes after them.", "structure": {"cell": {"a": 10.816, "c": 21.615}, "sites": [["Rb", "18f", 0.0152, 0.4019, 0.9213], ["Pu", "3a", 0, 0, 0], ["I", "6c", 0, 0, 0.3405], ["I", "18f", 0.0087, 0.2532, 0.0857]], "relaxed_in": "r²SCAN+U (U = 1 eV on Pu)", "before_relaxation": {"source": "a calculated one from the Alexandria database", "space_group": "R-3", "cell": {"a": 10.906, "c": 21.824}, "sites": [["Rb", "18f", 0.0175, 0.4022, 0.9208], ["Pu", "3a", 0, 0, 0], ["I", "6c", 0, 0, 0.3409], ["I", "18f", 0.0106, 0.25, 0.0851]]}}, "values": {"formation_energy_eV_per_atom": -1.66, "energy_above_hull_meV_per_atom": 17, "band_gap_eV": 1.05, "gap_is_direct": true, "least_direct_gap_eV": 1.05, "density_g_per_cm3": 4.03, "volume_Å3_per_atom": 48.67, "magnetic_order": "ferromagnetic", "kind_of_order_is_decided_in_this_method": false, "net_moment_μB_per_formula_unit": 6.0, "band_gap_with_spin_orbit_eV": 0.64, "dimensions_of_bonding": 3, "is_polar": false, "nearest_neighbours_Å": {"Pu–I": 3.27, "Rb–I": 3.69}, "neighbours": {"Rb": "7 I at 3.69 to 3.89 Å", "Pu": "6 I at 3.27 Å [PuI₆ octahedron]", "I1": "6 Rb (3 at 3.69 and 3 at 3.79 Å)", "I2": "1 Pu at 3.27 Å and 5 Rb at 3.70 to 3.89 Å"}, "lowest_mixture_of_other_formulas": [{"formula": "RbI", "space_group": "Fm-3m", "share_of_atoms": 0.8, "formation_energy_eV_per_atom": -1.728, "structure_is_from": "the Materials Project"}, {"formula": "PuI2", "space_group": "P6_3mc", "share_of_atoms": 0.2, "formation_energy_eV_per_atom": -1.474, "structure_is_by_analogy": true}], "energy_above_that_mixture_meV_per_atom": 17}, "notes_on_the_results": {"notes": ["The magnetic order is undecided, since the lowest states are too close to rank with confidence. The spins lie 9.5 Å or more apart and hardly couple, so they would be paramagnetic at all but the lowest temperatures.", "The gap depends on the order: in r²SCAN+U and on the same k-points, another state, with opposed spins and no net moment, has a gap that is 0.06 eV wider.", "Occupations of the f shells' natural orbitals, out of 1 for each spin, with U = 1 eV on Pu: Pu, majority 1.00 × 4, 0.99 × 2, 0.02 and minority 0.01 × 6, 0.00. These 5f orbitals are found without spin–orbit coupling, which would mix them, so the real states are combinations of them.", "The electrons with a U may settle in several states, and this is the lowest that a search found in this cell.", "The band gap is direct, at Γ. Both edges of the gap belong to the majority spin. The valence bands are as high at the zone-boundary point k = (0.5, 0, 0.5), to within 0.01 eV. Here k is in the reciprocal axes of the conventional cell."]}, "run_times": {"relaxation_and_ground_state": ["The learned potential PET-OMat, first guess at the structure, which DFT may not use (15 atoms): 8 s on 4 vCPUs (AMD EPYC).", "r²SCAN+U single point, 6 runs (spin-polarised): from 28 s (15 atoms, 2×2×2 k-mesh, light settings) to 6.4 min (15 atoms, 3×3×3 k-mesh) on 4 vCPUs (Intel Xeon), summing to 11 min.", "r²SCAN+U single point, 2 runs (30 atoms, 4 k-points, spin-polarised, light settings): 43 to 78 s each on 16 vCPUs (Intel Xeon).", "r²SCAN+U search for the lowest filling of the orbitals, 2 runs (15 atoms, 4 k-points, spin-polarised, light settings): 55 to 91 s each on 4 vCPUs (Intel Xeon).", "r²SCAN+U relaxation, 3 runs (spin-polarised): from 1.9 min (15 atoms, 3×3×3 k-mesh, 5 steps) to 4.4 min (30 atoms, 32 k-points, 2 steps) on 16 vCPUs (Intel Xeon), summing to 9.6 min.", "r²SCAN+U single point with band energies, 3 runs (15 atoms, spin-polarised): from 32 s (2×2×2 k-mesh, bands at 13 k-points) to 2.0 min (4×4×4 k-mesh, bands at 25 k-points) on 16 vCPUs, summing to 3.2 min.", "r²SCAN+U+SOC single point with band energies, 2 runs (15 atoms, 2×2×2 k-mesh): 4.6 min (bands at 13 k-points) and 27 min (with a search for the band edges over many further k-points) on 16 vCPUs (Intel Xeon).", "Together these used 13 vCPU-hours."]}}